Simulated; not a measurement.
{"series": "Planar faults in L1₂ Ir3Ta", "what_changes": "the fault or slip", "about": "These values are gathered from the members' own records, and the series may have further members that aren't given here. A pair of members is compared in the methods that have both. The methods disagree on it if two put it in opposite orders, each by more than any stated margin, and it's otherwise too close to tell if one is within that margin. Signs are counted likewise. A percentage is null where the mean size is within the margin. Agreement between methods doesn't show that they're right.", "quantities": [{"quantity": "the fault's energy, in mJ/m²", "methods_and_checks": [{"for": ["antiphase boundary on (0 0 1), with a shift of 1/2[1 1 0]", "antiphase boundary on (1 1 1), with a shift of 1/2[1 -1 0]", "complex stacking fault on (1 1 1), with a shift of 1/6[1 1 -2]", "superlattice extrinsic stacking fault on (1 1 1), with a shift of 1/3[-1 -1 2] on each of two neighbouring planes", "superlattice intrinsic stacking fault on (1 1 1), with a shift of 1/3[-1 -1 2]"], "about": "r²SCAN relaxed a member in the DFT code, with plane waves and PAW, and any other functional is a single point on that structure, scaled to its own volume but for HSE06 and TASK. This method missed its check against measurements. On 15 faults in eight ordered metals the median error was 41% (57 mJ/m²), 13 were too high, seven of them twofold or more, and only 52 of 75 pairs were in the right order."}, {"for": ["coherent twin boundary on (1 1 1)"], "about": "r²SCAN relaxed a member in the DFT code, with plane waves and PAW, and any other functional is a single point on that structure, scaled to its own volume but for HSE06 and TASK. Boundaries of this sort haven't been checked against measurements."}], "members": [{"member": "antiphase boundary on (0 0 1), with a shift of 1/2[1 1 0]", "r2SCAN": 682.0, "PBEsol": 649.0, "RPBE": 596.0, "LDA": 659.0}, {"member": "antiphase boundary on (1 1 1), with a shift of 1/2[1 -1 0]", "r2SCAN": 803.0, "PBEsol": 784.0, "RPBE": 711.0, "LDA": 799.0}, {"member": "coherent twin boundary on (1 1 1)", "r2SCAN": 0.3, "PBEsol": -12.4, "RPBE": -5.8, "LDA": -17.6}, {"member": "complex stacking fault on (1 1 1), with a shift of 1/6[1 1 -2]", "r2SCAN": 908.0, "PBEsol": 834.0, "RPBE": 778.0, "LDA": 848.0}, {"member": "superlattice extrinsic stacking fault on (1 1 1), with a shift of 1/3[-1 -1 2] on each of two neighbouring planes", "r2SCAN": 71.3, "PBEsol": 47.4, "RPBE": 54.0, "LDA": 41.7}, {"member": "superlattice intrinsic stacking fault on (1 1 1), with a shift of 1/3[-1 -1 2]", "r2SCAN": 26.6, "PBEsol": 2.9, "RPBE": 14.9, "LDA": -4.9}], "agreement": {"margin": 2.0, "all methods": {"on_each_member's_sign": {"agree": 4, "disagree": 1, "too_close_to_tell": 1}, "on_each_pair's_order": {"agree": 15, "disagree": 0}}, "PBEsol against r2SCAN": {"on_each_member's_sign": {"agree": 5, "disagree": 0, "too_close_to_tell": 1}, "on_each_pair's_order": {"agree": 15, "disagree": 0}, "mean_difference": -31.1, "mean_absolute_difference_as_percent_of_the_mean_size": 7.5, "mean_absolute_difference_in_changes_between_members_as_percent_of_their_mean_size": 4.7}, "RPBE against r2SCAN": {"on_each_member's_sign": {"agree": 5, "disagree": 0, "too_close_to_tell": 1}, "on_each_pair's_order": {"agree": 15, "disagree": 0}, "mean_difference": -57.2, "mean_absolute_difference_as_percent_of_the_mean_size": 13.8, "mean_absolute_difference_in_changes_between_members_as_percent_of_their_mean_size": 12.4}, "LDA against r2SCAN": {"on_each_member's_sign": {"agree": 4, "disagree": 1, "too_close_to_tell": 1}, "on_each_pair's_order": {"agree": 15, "disagree": 0}, "mean_difference": -27.7, "mean_absolute_difference_as_percent_of_the_mean_size": 6.7, "mean_absolute_difference_in_changes_between_members_as_percent_of_their_mean_size": 4.4}}}]}